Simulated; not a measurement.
{"formula": "V6RuRh", "space_group": "Cmmm", "property": "plasma frequency and Fermi velocity", "method": {"name": "r²SCAN", "program": "The DFT code and BoltzTraP2 26.3.1", "known_error": "In our tests on 28 metals, its plasma frequencies missed the measured ones by 13% in the median and were mostly too high, most of all in the magnets Fe and FeSn, at 1.7 and 2.6 times the measured."}, "notes": ["BoltzTraP2 interpolated the bands from 2253 irreducible k-points. The sums over the Fermi surface are at 300 K, without spin–orbit coupling. The plasma frequency is Drude's, unscreened. All electrons are taken to have one mean free path λ, which isn't calculated. Correlations that make electrons heavier are left out."], "structure": {"cell": {"a": 5.931, "b": 8.446, "c": 4.212}, "sites": [["V", "4e", 0.25, 0.25, 0], ["V", "4h", 0.2445, 0, 0.5], ["V", "4j", 0, 0.2509, 0.5], ["Ru", "2a", 0, 0, 0], ["Rh", "2b", 0.5, 0, 0]], "relaxed_in": "r²SCAN", "starting_structure": "a calculated one from the Alexandria database"}, "values": {"plasma_frequency_eV": 4.47, "rms_fermi_velocity_1e5_m_per_s": 3.62, "resistivity_times_mean_free_path_1e-16_ohm_m2": 10.1, "lowest_plasma_frequency_eV": 4.31, "highest_plasma_frequency_eV": 4.7, "resistivity_times_mean_free_path_along_best_axis_1e-16_ohm_m2": 9.5, "resistivity_times_mean_free_path_along_worst_axis_1e-16_ohm_m2": 10.5}, "ground_state": {"method": "r²SCAN", "program": "dft", "energy_above_hull_meV_per_atom": 38, "magnetic_order": "none"}, "notes_on_the_results": {"notes": ["The plasma frequency is 4.70 eV along c, 4.41 along b and 4.31 along a, with a root mean square of 4.47. On their own k-mesh, these sums have 0.77 states per eV and atom at the Fermi level.", "The resistivity times λ is 9.50 × 10⁻¹⁶ Ω m² along c, 10.2 along b and 10.5 along a, with a harmonic mean of 10.1."]}, "run_times": {"this_property": ["r²SCAN single point with band energies (8 atoms, 420 k-points, bands at 128 k-points): 42 s on 4 vCPUs (Intel Xeon).", "r²SCAN single point with band energies, 7 runs (8 atoms, 420 k-points): from 12 s (bands at 320 k-points) to 25 s (bands at 1,127 k-points) on 16 vCPUs (Intel Xeon), summing to 2.0 min.", "BoltzTraP2, band interpolation and Boltzmann transport, 4 runs (8 atoms, 9 bands): from 5 s (128 irreducible k-points) to 31 s (2,253 irreducible k-points) on 4 vCPUs (AMD EPYC), summing to 50 s.", "Together these used 39 vCPU-minutes."]}}